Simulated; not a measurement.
{"formula": "Hf3FeRu2", "space_group": "P4/mmm", "property": "Bader charges", "method": {"name": "r²SCAN, with Bader's analysis of the density", "program": "our DFT code", "known_error": "In our tests on over 100 crystals, our DFT code's and VASP's mean charges of an element differed by 0.01 e in the median, and by about 0.3 e at most, in perchlorates, where our DFT code's match a calculation with all the electrons."}, "notes": ["Sites are numbered by element in the order of the structure's list, and are given only where an element's atoms differ by 0.05 e or more.", "A Bader charge is not an oxidation state: in a salt it's usually smaller, and in an alloy it also counts how the atoms share the space.", "Our own script averages the atoms' charges, and gives any maximum of the density on a bond between two like atoms of a non-metal or metalloid to those atoms.", "Electrons between the atoms, as in an electride, count as an atom's unless the density has a maximum there.", "The values leave out spin–orbit coupling.", "The remaining notes are on the crystal's structure and ground state.", "r²SCAN puts the magnetic metals Cr, Fe and Co too low in energy beside many of their compounds, so one that has been made can seem unstable, most of all where that element is among its competing phases.", "r²SCAN can give a metal moments that are too large, or that the real one lacks, and can choose the wrong order."], "structure": {"cell": {"a": 3.208, "c": 9.575}, "sites": [["Hf", "1a", 0, 0, 0], ["Hf", "2g", 0, 0, 0.3393], ["Fe", "1d", 0.5, 0.5, 0.5], ["Ru", "2h", 0.5, 0.5, 0.1685]], "relaxed_in": "r²SCAN", "starting_structure": "a calculated one from the Alexandria database"}, "values": {"mean_charges_e": {"Hf": 1.47, "Fe": -1.23, "Ru": -1.6}, "charges_of_unlike_sites_e": {"Hf1": 1.57, "Hf2": 1.43}, "mean_basin_volumes_Å3": {"Hf": 13.2, "Fe": 17.2, "Ru": 20.8}}, "ground_state": {"method": "r²SCAN", "program": "our DFT code", "energy_above_hull_meV_per_atom": 21, "magnetic_order": "antiferromagnetic"}, "run_times": {"this_property": ["Our DFT code, r²SCAN single point with Bader charges (12 atoms, 484 k-points, spin-polarised): 40 s on 16 vCPUs (AMD EPYC)."]}}